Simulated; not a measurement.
{"material": "amorphous Co₅₂B₂₈Cr₂₀", "nominal_atomic_percent": {"B": 28.0, "Co": 52.0, "Cr": 20.0}, "how_its_cells_were_made": "The learned potential PET-OMat-S 1.0 cooled 4 melts of about 100 atoms (starting temperature 2400 to 3000 K) at 66 to 82 K/ps, with its pressure corrected to DFT's, to 45% of their starting temperature, and then to 300 K in a few ps. VASP, in r²SCAN at one k-point, with collinear spin from a ferromagnetic start, then relaxed each glass's atoms and volume at 0 K. So fast a quench leaves more disorder than a real glass has, and the composition may really crystallise or unmix.", "cell": "Number 1 of 3. One cell's values scatter about the glass's.", "atoms_in_the_cell": {"B": 28, "Co": 52, "Cr": 20}, "structure": {"method": "A learned potential's quench, relaxed in r²SCAN by VASP.", "cubic_cell_side_angstrom": 9.871, "positions_angstrom": {"B": [[1.61, 1.94, 5.01], [8.98, 2.07, 6.86], [5.9, 0.68, 8.91], [3.96, 4.46, 3.63], [7.39, 3.42, 9.15], [6.54, 5.37, 5.81], [2.33, 8.33, 1.37], [9.81, 5.14, 5.54], [8.14, 8.81, 7.49], [7.96, 0.24, 3.95], [4.13, 3.63, 7.77], [6.36, 3.55, 5.84], [4.21, 0.99, 9.53], [0.27, 4.8, 1.15], [5.54, 0.38, 5.53], [0.77, 8.01, 0.11], [2.5, 3.71, 7.23], [1.11, 3.08, 3.69], [9.29, 6.08, 7.14], [6.51, 7.2, 5.3], [9.02, 6.73, 3.06], [2.84, 6.89, 2.23], [6.39, 8.9, 1.65], [4.61, 1.61, 2.72], [7.28, 6.71, 9.32], [9.39, 1.51, 1.13], [3.65, 7.7, 8.02], [1.16, 6.23, 6.43]], "Co": [[9.62, 7.91, 6.2], [4.5, 8.29, 2.48], [7.34, 9.03, 5.54], [7.47, 1.62, 0.2], [9.14, 7.52, 8.64], [3.13, 0.34, 1.81], [8.38, 3.53, 1.28], [3.29, 2.47, 0.97], [8.06, 0.06, 1.98], [8.25, 6.2, 4.86], [7.5, 3.92, 4.19], [1.55, 3.74, 9.42], [6.19, 7.1, 1.08], [3.04, 6.95, 0.11], [1.23, 1.47, 9.78], [3.01, 2.74, 3.37], [5.19, 6.66, 8.82], [1.04, 5.96, 9.51], [7.52, 5.5, 2.31], [5.77, 5.78, 3.99], [0.85, 6.79, 1.94], [3.3, 2.35, 6.0], [9.23, 2.58, 8.76], [7.35, 6.81, 7.18], [1.17, 2.04, 7.04], [3.1, 2.1, 8.43], [7.13, 7.83, 3.3], [5.25, 2.56, 4.42], [9.73, 4.71, 3.26], [7.63, 0.8, 7.68], [0.85, 6.65, 4.42], [1.75, 9.61, 5.57], [3.48, 6.33, 4.06], [1.28, 0.91, 3.35], [9.48, 8.62, 3.74], [7.37, 1.81, 5.39], [2.71, 7.49, 5.91], [2.98, 5.59, 7.66], [2.35, 4.81, 2.14], [0.66, 9.43, 1.59], [1.57, 7.67, 7.91], [9.71, 3.14, 5.27], [4.9, 6.59, 6.45], [0.92, 2.92, 1.73], [7.07, 8.79, 9.39], [5.98, 0.14, 3.54], [5.4, 2.71, 9.37], [6.43, 4.92, 0.25], [6.91, 2.08, 2.74], [4.85, 8.36, 4.85], [0.64, 4.47, 7.38], [5.54, 0.82, 1.2]], "Cr": [[6.0, 4.61, 7.8], [0.38, 9.83, 7.7], [8.12, 4.14, 6.81], [4.63, 8.81, 9.79], [8.73, 5.11, 9.2], [3.92, 4.63, 9.74], [9.05, 2.08, 3.3], [2.21, 8.49, 3.51], [9.52, 0.63, 5.4], [2.44, 9.42, 9.33], [5.33, 3.62, 2.08], [5.45, 1.96, 7.05], [9.17, 9.81, 9.57], [3.6, 9.85, 7.08], [5.69, 8.84, 7.35], [3.59, 0.58, 4.35], [8.59, 7.64, 1.14], [4.45, 4.38, 5.78], [4.63, 5.79, 1.83], [2.01, 4.48, 5.13]]}}, "density": {"method": "The volume that VASP's r²SCAN gave after the learned potential's quench.", "known_error": "Against 31 measured amorphous metals it was 3% high on average, and its root-mean-square error in a change was 9%.", "g_per_cm3": 7.61}}